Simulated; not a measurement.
{"formula": "CaMg2Pt2", "space_group": "P4/mbm", "property": "orbital make-up of the electronic states", "method": {"name": "r²SCAN, with Löwdin's projections of the states", "program": "our DFT code", "known_error": "In our tests on 61 crystals, our DFT code and VASP agreed within 0.05 eV on a centre and 1 point on a share nine times in ten, but another choice of orbitals often changes a share by 10 to 60% of itself, and typically moves a centre by 0.1 eV, or by 0.3 for an early metal's d and 0.7 for a metal's p."}, "notes": ["Our DFT code projects the states on free atoms' orbitals, made orthogonal by Löwdin's method, and our own script averages over energy, so counts and shares are approximate.", "A shell's centre is the mean energy of the middle 80% of its filled states, over all its element's atoms, and its marks are the means around their 10% and 90% points. Its count includes its share of the bonds, so a formally empty shell has one too.", "Energies are from the Fermi level, and states are counted down to −12 eV. A shell may have gaps between its marks, so its centre is a mean and needn't be a level. Weight in a distant band can pull a mark far out, and the centre too.", "Densities of states are of both spins, and are converged to about 5%, except beside narrow peaks and in dips. Those at the Fermi level are averaged over about 0.1 eV, so beside a steep edge they take in its tail.", "The empty d shell of Ca is projected on for the shares, and not for the counts.", "The d shell of Ca is wide enough to take in part of the neighbours' states, so its weight at the Fermi level can be too high.", "These states are calculated without spin–orbit coupling, which would split Pt 5d."], "caution": "Some of these results are doubtful; see the notes after them.", "structure": {"cell": {"a": 7.827, "c": 2.962}, "sites": [["Ca", "2a", 0, 0, 0], ["Mg", "4g", 0.1248, 0.6248, 0], ["Pt", "4h", 0.3284, 0.8284, 0.5]], "relaxed_in": "r²SCAN", "starting_structure": "a calculated one from the Alexandria database"}, "values": {"filled_shells": {"Pt 5d": {"electrons_per_atom": 9.4, "centre_eV": -3.29, "lower_mark_eV": -4.5, "upper_mark_eV": -2.2}}, "states_at_the_fermi_level_per_eV_per_atom": 0.35, "mean_states_per_eV_per_atom_in_ranges_from_the_fermi_level": {"−1.5 to 0 eV": 0.29, "−0.3 to 0 eV": 0.31, "0 to 0.3 eV": 0.35, "0 to 1.5 eV": 0.42}, "shares_at_the_fermi_level_percent": {"Ca 3d": 25, "Pt 5d": 14, "the rest": 61}, "states_at_the_fermi_level_per_eV_per_atom_of_its_element": {"Ca 3d": 0.43, "Pt 5d": 0.12}}, "ground_state": {"method": "r²SCAN", "program": "our DFT code", "energy_above_hull_meV_per_atom": 76, "magnetic_order": "none"}, "notes_on_the_results": {"notes": ["Within 1.5 eV of the Fermi level the density of states, per eV and atom and averaged over about 0.1 eV, is highest (0.56) at the upper end of that range. Within 1.5 eV of the Fermi level it is lowest (0.25) at −1.45 eV.", "The rest of the states lies in shells that aren't named, such as most elements' outer s, or in no orbital, as between the atoms. At the Fermi level it is so large that the named shells are a poor description. Most metals' empty p shells aren't projected on, so their neighbours' counts and shares take in part of that weight."]}, "run_times": {"this_property": ["Our DFT code, r²SCAN single point with density of states, 2 runs (10 atoms, 300 k-points, 1,782-point k-mesh for the density of states): 10 to 31 s each on 16 vCPUs.", "Of these, the runs added for the analysis of the shells (methods run: r²SCAN) used 8.3 vCPU-minutes.", "Of these, the runs added for the analysis of the Fermi level (methods run: r²SCAN) used 2.7 vCPU-minutes.", "A calculation may also rest on runs that weren't added for it."]}}